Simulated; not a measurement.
{"title": "Al in place of Si, by its depth in Si(001)-2×1, strained by +3.0% in its plane", "sort": "surface segregation", "process": "epitaxy on Si from the vapour, or its doping, pretreatment or contamination", "equation": "Al (deep) + Si (shallow) → Al (shallow) + Si (deep)", "surface": "Si(001)-2×1, strained by +3.0% in its plane: rows of dimers, eight to a cell. It is clean.", "series": [{"series": "surface segregation, as the dopant changes (crystal: Si; face: (001)-2×1; cover: none; strain: strained by +3.0% in its plane)", "what_changes": "the dopant", "here": "Al"}, {"series": "surface segregation, as the strain changes (dopant: Al; crystal: Si; face: (001)-2×1; cover: none)", "what_changes": "the strain", "here": "strained by +3.0% in its plane"}, {"series": "surface segregation, as the cover changes (dopant: Al; crystal: Si; face: (001)-2×1; strain: strained by +3.0% in its plane)", "what_changes": "the cover", "here": "none"}], "method": {"slab": "The slab has 14 atomic layers, and was built, before its strain, at the bulk's r²SCAN+rVV10 lattice constants. Its lowest two layers are held, as is the underside's ending of H. The top's reconstruction and cover were chosen, and weren't tested against others. The dopant was relaxed from the lattice's sites. No other form, such as an interstitial, was searched for. For this record DFT relaxed all but the 64 held atoms of the slab's 256 (AlSi₂₂₃H₃₂), in a periodic cell of 15.84 by 15.84 Å at 90° (2.51 nm²) that is 30 Å high.", "dft": "Plane-wave PAW DFT in our DFT code, with a cutoff of 510 eV (around which the plane waves fade out), the single k-point (0.25, 0.25), Gaussian smearing of 0.02 eV and a dipole correction. Structures were converged on r²SCAN+rVV10's own forces, to 0.03 eV/Å unless a doubt says otherwise, by our optimiser, in which a learned potential only chooses the next point. Each energy is then a single point with a search for lower electronic states, magnetic ones included. The values in HSE06-D3(BJ), rev-vdW-DF2 and RPBE are such single points on r²SCAN+rVV10's structures, and not those methods' own minima or saddles. RPBE has no dispersion term, so can put a state that dispersion binds, as it does a large adsorbed molecule, far too high.", "search": "Each slab was relaxed by DFT from the built lattice, with no search for rebuilt forms, so a lower form may exist.", "warnings": "The optimiser's points go through the program's interface for dynamics, which can warn of a trajectory's energy whenever the search jumps to an unrelated structure. A real change of electronic state at a given structure shows against its single point, and is then listed as a doubt."}, "known_errors": ["This sort of step missed our check against measurements. Against 6 measured segregation enthalpies on Si(001) and Ge(001), r²SCAN+rVV10 was off by 0.29 eV on average (53% of their mean size), and too low in 4. On the same structures the error was 0.30 eV (53%) in HSE06-D3(BJ), 0.26 eV (47%) in rev-vdW-DF2, 0.28 eV (51%) in RPBE. Of 9 differences over 0.3 eV between those cases, r²SCAN+rVV10 had the right sign in 8, and was off by 0.39 eV (72%) on average. The references are all one laboratory's, from growth that may not have reached equilibrium, and no compound was checked.", "On our structures, mostly of non-metals, VASP's single points repeated 133 of r²SCAN+rVV10's barriers to 0.008 eV on average (1% of their mean size), and 159 reaction energies to 0.012 eV (1%). A finer k-mesh moved such values by under 0.01 eV on average (under 1%), and by 0.17 eV at most.", "Segregation energies can depend more on the k-mesh than that average, where the dopant gives a carrier. A dopant can also give its carrier to the surface's own states, and its energy then needn't have levelled off by the deep reference's layer.", "Energies are electronic ones, extrapolated to no smearing, with no zero-point, thermal or entropy terms and no spin–orbit coupling. They hold for this slab and coverage, and the slab's size wasn't varied for this case."], "doubts": ["Some of these results are doubtful; see the notes after them."], "values": [{"quantity": "segregation energy to the top atomic layer", "definition": "The neutral slab's energy with the Al atom there, less that with it in the ninth atomic layer, so it's negative where the shallower site is favoured. There is one Al atom to 251 Å² of the face, so neither state is the dilute bulk's.", "eV": {"r²SCAN+rVV10": -1.28, "HSE06-D3(BJ)": -1.39, "rev-vdW-DF2": -1.16, "RPBE": -1.23}, "agreement": "The slab's 3 methods with dispersion agree on the sign, and span 0.23 eV, or 18% of r²SCAN+rVV10's value. RPBE, without dispersion, has the same sign as r²SCAN+rVV10."}, {"quantity": "segregation energy to the second atomic layer", "definition": "As for the value before, at this site.", "eV": {"r²SCAN+rVV10": -0.75, "HSE06-D3(BJ)": -0.85, "rev-vdW-DF2": -0.56, "RPBE": -0.61}, "agreement": "The slab's 3 methods with dispersion agree on the sign, and span 0.29 eV, or 39% of r²SCAN+rVV10's value. RPBE, without dispersion, has the same sign as r²SCAN+rVV10."}, {"quantity": "segregation energy to the third atomic layer (between the dimer rows)", "definition": "As for the value before, at this site.", "eV": {"r²SCAN+rVV10": -0.64, "HSE06-D3(BJ)": -0.73, "rev-vdW-DF2": -0.54, "RPBE": -0.55}, "agreement": "The slab's 3 methods with dispersion agree on the sign, and span 0.19 eV, or 30% of r²SCAN+rVV10's value. RPBE, without dispersion, has the same sign as r²SCAN+rVV10."}, {"quantity": "segregation energy to the third atomic layer (under a dimer row)", "definition": "As for the value before, at this site.", "eV": {"r²SCAN+rVV10": -0.82, "HSE06-D3(BJ)": -0.85, "rev-vdW-DF2": -0.73, "RPBE": -0.82}, "agreement": "The slab's 3 methods with dispersion agree on the sign, and span 0.12 eV, or 15% of r²SCAN+rVV10's value. RPBE, without dispersion, has the same sign as r²SCAN+rVV10."}, {"quantity": "segregation energy to the fourth atomic layer (between the dimer rows)", "definition": "As for the value before, at this site.", "eV": {"r²SCAN+rVV10": -0.43, "HSE06-D3(BJ)": -0.49, "rev-vdW-DF2": -0.32, "RPBE": -0.33}, "agreement": "The slab's 3 methods with dispersion agree on the sign, and span 0.17 eV, or 40% of r²SCAN+rVV10's value. RPBE, without dispersion, has the same sign as r²SCAN+rVV10."}, {"quantity": "segregation energy to the fourth atomic layer (under a dimer row)", "definition": "As for the value before, at this site.", "eV": {"r²SCAN+rVV10": -1.16, "HSE06-D3(BJ)": -1.09}}, {"quantity": "segregation energy to the sixth atomic layer", "definition": "As for the value before, at this site.", "eV": {"r²SCAN+rVV10": -0.17, "HSE06-D3(BJ)": -0.2, "rev-vdW-DF2": -0.03, "RPBE": -0.03}, "agreement": "The slab's 3 methods with dispersion agree on the sign, and span 0.17 eV, or 100% of r²SCAN+rVV10's value."}], "notes": ["HSE06-D3(BJ)'s values are less sure, since the program warned of the state “Al in the top atomic layer”, the state “Al in the second atomic layer”, the state “Al in the third atomic layer (between the dimer rows)”, the state “Al in the third atomic layer (under a dimer row)”, the state “Al in the fourth atomic layer (between the dimer rows)”, the state “Al in the fourth atomic layer (under a dimer row)” and the state “Al in the sixth atomic layer” (dispersion reference change, gap may close).", "rev-vdW-DF2's values are less sure, since the program warned of the state “Al in the second atomic layer” and the state “Al in the sixth atomic layer” (unconfirmed state)."], "states": {"about": "All of these are r²SCAN+rVV10's, unless a key names another method. An atom's number is its place in the cell, and a bonded neighbour is any atom within about 1.3 times the sum of the covalent radii, which at a saddle can be a mere contact. Bader's charges are left out where their basins were doubtful, and on a slab with covalent bonds between like atoms, where their signs can mislead. Löwdin's are on another scale, and are too positive by the electrons that their orbitals miss, as their mean shows. Atoms' moments are Hirshfeld's. A slab's gap and edges are those of the whole thin slab at its k-points, surface states and underside included, so they aren't the material's own. Those points omit Γ, so they can overstate even the slab's gap, and serve only to compare states. The dipole is the whole cell's, and is positive where its positive end is on top.", "each": [{"state": "Al in the top atomic layer", "formula": "AlSi₂₂₃H₃₂", "forms_relaxed_by_dft": 2, "bonded_neighbours_Å": {"Al11": "Si23 2.43, Si27 2.43, Si12 2.43"}, "loewdin_charges_e": {"Al11": 0.3, "mean of all atoms": 0.04}, "moments_muB": {"cell": 1.0, "Si12": 0.54, "Si1": 0.46, "Si2": -0.33}, "gap_eV": {"r²SCAN+rVV10": 0.39, "HSE06-D3(BJ)": 0.6}, "band_edges_from_the_vacuum_eV": {"r²SCAN+rVV10": {"highest_filled": -5.0, "lowest_empty": -4.61}, "HSE06-D3(BJ)": {"highest_filled": -5.06, "lowest_empty": -4.46}}, "dipole_e_Å": -0.15, "positions_Å": "Al11 8.92 7.92 23.79; Si12 11.34 7.92 24.04; Si23 7.95 5.87 22.93; Si27 7.95 9.97 22.93"}, {"state": "Al in the second atomic layer", "formula": "AlSi₂₂₃H₃₂", "forms_relaxed_by_dft": 4, "bonded_neighbours_Å": {"Al23": "Si11 2.39, Si7 2.43, Si38 2.48, Si39 2.65"}, "loewdin_charges_e": {"Al23": 0.13, "mean of all atoms": 0.04}, "moments_muB": {"cell": 1.0, "Si12": 0.47, "Si15": 0.45, "Si13": -0.43, "Si16": -0.42}, "gap_eV": {"r²SCAN+rVV10": 0.41, "HSE06-D3(BJ)": 0.65}, "band_edges_from_the_vacuum_eV": {"r²SCAN+rVV10": {"highest_filled": -5.03, "lowest_empty": -4.62}, "HSE06-D3(BJ)": {"highest_filled": -5.12, "lowest_empty": -4.46}}, "dipole_e_Å": -0.15, "positions_Å": "Si7 8.69 3.74 24.43; Si11 8.85 7.75 23.70; Al23 7.87 5.64 23.16; Si38 5.86 5.90 21.73; Si39 9.92 6.09 21.55"}, {"state": "Al in the third atomic layer (between the dimer rows)", "formula": "AlSi₂₂₃H₃₂", "forms_relaxed_by_dft": 2, "bonded_neighbours_Å": {"Al38": "Si22 2.46, Si54 2.47, Si58 2.47, Si23 2.47"}, "loewdin_charges_e": {"Al38": 0.05, "mean of all atoms": 0.04}, "moments_muB": {"cell": 1.0, "Si10": -0.45, "Si15": 0.43, "Si7": 0.42, "Si9": 0.32}, "gap_eV": {"r²SCAN+rVV10": 0.18, "HSE06-D3(BJ)": 0.32}, "band_edges_from_the_vacuum_eV": {"r²SCAN+rVV10": {"highest_filled": -4.89, "lowest_empty": -4.71}, "HSE06-D3(BJ)": {"highest_filled": -4.93, "lowest_empty": -4.62}}, "dipole_e_Å": -0.01, "positions_Å": "Si22 3.81 5.94 23.01; Si23 8.05 5.90 23.00; Al38 5.92 5.93 21.75; Si54 5.92 3.92 20.32; Si58 5.95 7.95 20.32"}, {"state": "Al in the third atomic layer (under a dimer row)", "formula": "AlSi₂₂₃H₃₂", "forms_relaxed_by_dft": 2, "bonded_neighbours_Å": {"Al39": "Si55 2.45, Si59 2.51, Si24 2.60, Si23 2.62, Si8 2.92"}, "loewdin_charges_e": {"Al39": 0.16, "mean of all atoms": 0.04}, "moments_muB": {"cell": 1.0, "Si13": 0.46, "Si7": 0.35, "Si14": -0.33, "Si11": 0.14}, "gap_eV": {"r²SCAN+rVV10": 0.31, "HSE06-D3(BJ)": 0.56}, "band_edges_from_the_vacuum_eV": {"r²SCAN+rVV10": {"highest_filled": -4.99, "lowest_empty": -4.68}, "HSE06-D3(BJ)": {"highest_filled": -5.08, "lowest_empty": -4.52}}, "dipole_e_Å": -0.15, "positions_Å": "Si8 11.08 4.10 23.65; Si23 7.76 5.97 23.16; Si24 11.99 6.11 23.14; Al39 9.89 5.84 21.64; Si55 9.84 3.94 20.10; Si59 9.95 7.88 20.17"}, {"state": "Al in the fourth atomic layer (between the dimer rows)", "formula": "AlSi₂₂₃H₃₂", "forms_relaxed_by_dft": 2, "bonded_neighbours_Å": {"Al58": "Si75 2.46, Si74 2.47, Si42 2.47, Si38 2.47"}, "loewdin_charges_e": {"Al58": 0.05, "mean of all atoms": 0.04}, "moments_muB": {"cell": -1.0, "Si10": 0.45, "Si7": -0.4, "Si15": -0.4, "Si9": -0.31}, "gap_eV": {"r²SCAN+rVV10": 0.17, "HSE06-D3(BJ)": 0.3}, "band_edges_from_the_vacuum_eV": {"r²SCAN+rVV10": {"highest_filled": -4.88, "lowest_empty": -4.71}, "HSE06-D3(BJ)": {"highest_filled": -4.92, "lowest_empty": -4.62}}, "dipole_e_Å": 0.08, "positions_Å": "Si38 5.93 5.87 21.75; Si42 5.93 9.96 21.75; Al58 5.96 7.92 20.36; Si74 3.98 7.92 18.88; Si75 7.93 7.92 18.88"}, {"state": "Al in the fourth atomic layer (under a dimer row)", "formula": "AlSi₂₂₃H₃₂", "forms_relaxed_by_dft": 2, "bonded_neighbours_Å": {"Al59": "Si76 2.49, Si12 2.52, Si75 2.54, Si43 2.95, Si39 2.97"}, "loewdin_charges_e": {"Al59": 0.13, "mean of all atoms": 0.04}, "moments_muB": {"cell": 1.0, "Si2": 0.15, "Si5": 0.15, "Si13": 0.15, "Si10": 0.15}, "gap_eV": {"r²SCAN+rVV10": 0.31, "HSE06-D3(BJ)": 0.45}, "band_edges_from_the_vacuum_eV": {"r²SCAN+rVV10": {"highest_filled": -4.84, "lowest_empty": -4.53}, "HSE06-D3(BJ)": {"highest_filled": -4.79, "lowest_empty": -4.35}}, "dipole_e_Å": -0.22, "positions_Å": "Si12 10.60 7.92 23.00; Si39 9.82 5.23 21.79; Si43 9.82 10.60 21.79; Al59 9.99 7.92 20.56; Si75 7.89 7.92 19.12; Si76 11.92 7.92 19.00"}, {"state": "Al in the sixth atomic layer", "formula": "AlSi₂₂₃H₃₂", "forms_relaxed_by_dft": 2, "bonded_neighbours_Å": {"Al87": "Si102 2.44, Si71 2.45, Si103 2.45, Si75 2.46"}, "loewdin_charges_e": {"Al87": 0.05, "mean of all atoms": 0.04}, "moments_muB": {"cell": 1.0, "Si4": 0.43, "Si5": -0.42, "Si15": 0.39, "Si7": 0.37}, "gap_eV": {"r²SCAN+rVV10": 0.17, "HSE06-D3(BJ)": 0.35}, "band_edges_from_the_vacuum_eV": {"r²SCAN+rVV10": {"highest_filled": -4.9, "lowest_empty": -4.73}, "HSE06-D3(BJ)": {"highest_filled": -4.98, "lowest_empty": -4.63}}, "dipole_e_Å": 0.21, "positions_Å": "Si71 7.84 3.90 18.95; Si75 7.88 7.99 18.94; Al87 7.89 5.94 17.59; Si102 5.90 5.94 16.19; Si103 9.95 5.94 16.26"}, {"state": "Al in the ninth atomic layer", "formula": "AlSi₂₂₃H₃₂", "forms_relaxed_by_dft": 2, "bonded_neighbours_Å": {"Al139": "Si151 2.44, Si123 2.45, Si155 2.45, Si122 2.45"}, "loewdin_charges_e": {"Al139": 0.04, "mean of all atoms": 0.04}, "moments_muB": {"cell": -0.66, "Si7": 0.46, "Si13": -0.43, "Si14": 0.33, "Si8": -0.3}, "gap_eV": {"r²SCAN+rVV10": 0.03, "HSE06-D3(BJ)": 0.07}, "dipole_e_Å": 0.05, "positions_Å": "Si122 5.87 7.92 14.91; Si123 9.96 7.92 14.97; Al139 7.94 7.92 13.59; Si151 7.92 5.88 12.24; Si155 7.92 9.95 12.24"}]}, "notes_on_the_results": {"doubts": ["In at least one state a bare dimer is flat, with opposed spins, where the clean face's are buckled. ", "As DFT relaxed the state “Al in the fourth atomic layer (under a dimer row)”, Si8–Si39, Si12–Al59 and Si16–Si43 formed.", "The slab is bonded otherwise in the state “Al in the third atomic layer (under a dimer row)” than in “Al in the ninth atomic layer” (Si8–Al39 formed), so the energy between them includes that rebuilding.", "The slab is bonded otherwise in the state “Al in the fourth atomic layer (under a dimer row)” than in “Al in the ninth atomic layer” (Si7–Si39, Si8–Si39, Si12–Al59 and Si15–Si43 formed), so the energy between them includes that rebuilding.", "In the deep reference an unpaired carrier is trapped on Si7, 11.1 Å from the dopant. So that is no neutral dopant in the bulk, and each value depends on the reference's depth, through the two charges' attraction.", "The single point of the state “Al in the top atomic layer” has a force of 0.39 eV/Å, where the run that made its structure had 0.02.", "The single point of the state “Al in the third atomic layer (between the dimer rows)” has a force of 0.39 eV/Å, where the run that made its structure had 0.03.", "The single point of the state “Al in the third atomic layer (under a dimer row)” has a force of 0.40 eV/Å, where the run that made its structure had 0.03.", "The single point of the state “Al in the fourth atomic layer (between the dimer rows)” has a force of 0.37 eV/Å, where the run that made its structure had 0.02.", "The single point of the state “Al in the ninth atomic layer” has a force of 0.35 eV/Å, where the run that made its structure had 0.03."]}, "run_times": ["a run of our DFT code that needed more memory, 18 runs (256 atoms): 1,218 to 5,797 s each on 16 vCPUs (AMD EPYC, Intel Xeon).", "r²SCAN+rVV10 relaxation in our DFT code, with the learned potential PET-MAD choosing the steps, 18 runs (256 atoms): 1,407 to 10,030 s each on 32 vCPUs (AMD EPYC, Intel Xeon).", "r²SCAN+rVV10 single point in our DFT code, with a search for lower electronic states, 22 runs (256 atoms): 617 to 3,115 s each on 16 vCPUs (AMD EPYC, AMD EPYC 9755, Intel Xeon, Intel Xeon 6975P-C).", "r²SCAN+rVV10 relaxation in our DFT code, with the learned potential PET-MAD choosing the steps, 4 runs (256 atoms): 489 to 1,703 s each on 16 vCPUs (AMD EPYC, Intel Xeon).", "rev-vdW-DF2 single point in our DFT code, with a search for lower electronic states, 8 runs (256 atoms): 412 to 2,641 s each on 16 vCPUs (AMD EPYC, Intel Xeon, Intel Xeon 6975P-C).", "RPBE single point in our DFT code, with a search for lower electronic states, 8 runs (256 atoms): 319 to 1,841 s each on 16 vCPUs (AMD EPYC, AMD EPYC 9755, Intel Xeon, Intel Xeon 6975P-C).", "HSE06-D3(BJ) single point in our DFT code, with a search for lower electronic states, 8 runs (256 atoms): 39 to 59 s each on one H100."]}